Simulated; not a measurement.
{"material": "RuAl on 4H-SiC(0001)", "family": "contacts to silicon carbide", "design": {"semiconductor": "4H-SiC", "face": "(0001)", "contact": "RuAl"}, "name": "RuAl on 4H-SiC(0001)", "semiconductor": "4H-SiC", "semiconductor_face": "(0001)", "contact": "RuAl", "contact_structure": "CsCl type", "contact_space_group": "Pm-3m", "spin": "none, so any magnetic order is left out", "terminating_element": null, "segregated_element": null, "method": "Periodic cells of alternating semiconductor and contact, each with two interfaces and its own orientation of the contact, which takes the strain. The learned potential PET-MAD chose each cell's endings and arrangement. Our DFT code then relaxed all but the semiconductor's middle in r²SCAN (PAW, 480 eV). A barrier joins r²SCAN's Fermi level to the bulk's HSE06 band edges through the electrostatic potential in that middle, with spin–orbit coupling in the valence edge. It is the named face's, and the interface energy is the mean of that face's and the opposite one's. The interface energy is against the bulk semiconductor and the strained contact, whose strain energy is the learned potential's, at the chemical potentials given, and against the pure element for any added atoms. A relaxation has settled once its forces are under 0.12 eV/Å and the next step promises under 0.03 eV, or once they are under 0.35 eV/Å and two steps have gained under 0.03 eV.", "check_against_measurements": {"summary": "This method failed its comparison with measurements on such contacts. Against 8 published barriers of cleanly laid or reacted contacts on bare 6H-SiC, it was 0.39 eV off (root mean square), and 0.18 eV too high on average. Seven more, on oxygen-covered 3C-SiC, were 0.71 eV too low. Over all 15, the difference between two contacts was 0.51 eV off, which is worse than the 0.41 eV of predicting none, and had the right sign in only 12 of 23 pairs that differ by 0.2 eV or more. Most compounds, and interface energies, are unchecked. The calculated gaps are 0.11 to 0.14 eV under the measured ones in Hara's thesis (Kyoto University). So these values are this method's, and aren't known to be a real contact's.", "properties": {}}, "notes": ["with one cell, the barrier is that of the arrangement found, and another search could give a different one", "on this polar face the barrier is rough, as the potential's slope in the semiconductor's middle is followed in a straight line to the face", "every interface is clean and at 0 K; the search lets the outer 3 to 4 Å of each crystal mix, which for a reactive metal can take up most or all of the contact, as that may be only 11 Å thick", "the search is short and can miss the lowest arrangement, and the barriers have no image lowering or band bending", "the k-mesh is shifted to leave out the zone's centre, so states at a band's very edge aren't sampled; a negative barrier means that the Fermi level lies in the band, and its size is rough", "VASP supplied the band edges' small steps from the k-mesh to the true extrema, and the spin–orbit shift", "the search could add or remove outer atoms, so the element that meets the contact needn't be the one that usually ends this face"], "electron_barrier_eV": 1.64, "hole_barrier_eV": 1.49, "hse06_band_gap_eV": 3.14, "interface_energy_J_per_m2": 1.88, "values_are": "means over the cells", "cells_without_a_result": 0, "barrier_standard_error_eV": 0.27, "barrier_standard_error_is": "from the 0.27 eV by which such a contact's cells usually scatter", "chemical_potentials_against_the_elements_eV": {"Si": -0.36, "C": -0.36, "Ru": -0.71, "Al": -0.71}, "cells": [{"contact_face": "(111)", "contact_strains_percent": [-3.5, -3.5], "area_angstrom2": 57.4, "formula": "C56Al27Ru27Si62", "electron_barrier_eV": 1.64, "hole_barrier_eV": 1.49, "interface_energy_J_per_m2": 1.88, "rough_electron_barrier_at_the_opposite_face_eV": 2.08, "k_mesh": [4, 4, 1], "largest_force_eV_per_angstrom": 0.08, "relaxation_settled": true, "thickest_mixed_layer_angstrom": 0.2, "contact_atoms": 54, "contact_atoms_over_3.6_angstrom_from_the_semiconductors": 32, "structure_from_the_learned_potential": {"lattice_angstrom": [[-1.538, 7.991, 0.0], [-6.152, -5.327, 0.0], [0.005, 2.67, 34.227]], "species": ["Al", "Al", "Al", "Al", "Ru", "Ru", "Ru", "Ru", "Al", "Al", "Al", "Al", "Ru", "Ru", "Ru", "Si", "Si", "Si", "Si", "Si", "C", "C", "C", "C", "C", "C", "C", "Si", "Si", "Si", "Si", "Si", "Si", "Si", "C", "C", "C", "C", "C", "C", "C", "Si", "Si", "Si", "Si", "Si", "Si", "Si", "C", "C", "C", "C", "C", "C", "C", "Si", "Si", "Si", "Si", "Si", "Si", "Si", "C", "C", "C", "C", "C", "C", "C", "Si", "Si", "Si", "Si", "Si", "Si", "Si", "C", "C", "C", "C", "C", "C", "C", "Si", "Si", "Si", "Si", "Si", "Si", "Si", "C", "C", "C", "C", "C", "C", "C", "Si", "Si", "Si", "Si", "Si", "Si", "Si", "C", "C", "C", "C", "C", "C", "C", "Si", "Si", "Si", "Si", "Si", "Si", "Si", "C", "C", "C", "C", "C", "C", "C", "Si", "Si", "Si", "Si", "Si", "Si", "Si", "Al", "Al", "Al", "Ru", "Si", "Ru", "Ru", "Ru", "Al", "Al", "Al", "Al", "Ru", "Ru", "Ru", "Ru", "Al", "Al", "Al", "Al", "Ru", "Ru", "Ru", "Ru", "Al", "Al", "Al", "Al", "Ru", "Ru", "Ru", "Ru", "Al", "Al", "Al", "Al", "Ru", "Ru", "Ru", "Ru"], "cartesian_positions_angstrom": [[-7.686, 2.66, -13.171], [-4.618, 5.319, -13.123], [-3.835, 1.324, -13.126], [-6.917, -1.325, -13.127], [-3.071, 3.549, -12.169], [-5.428, -3.144, -12.093], [-2.253, -0.472, -12.093], [-6.153, 0.942, -12.094], [-4.612, -0.891, -11.676], [-2.315, 5.762, -11.372], [-5.368, 3.099, -11.372], [-1.537, 1.785, -11.368], [-3.249, -2.758, -10.182], [-3.679, 1.225, -10.182], [-6.91, -1.138, -10.182], [-3.075, 3.552, -9.849], [-2.181, -0.64, -9.718], [-5.614, -3.123, -9.716], [-6.047, 1.095, -9.717], [-4.614, -0.889, -9.308], [-3.128, 1.784, -7.943], [-1.521, 4.387, -7.942], [-4.579, 4.477, -7.942], [-6.097, -3.555, -7.917], [-1.564, -0.843, -7.918], [-6.181, 1.728, -7.916], [-4.614, -0.889, -7.526], [-6.108, 3.535, -7.335], [-1.548, 0.93, -7.337], [-1.572, 6.183, -7.335], [-3.076, 3.549, -7.264], [-4.612, 0.924, -7.184], [-6.185, -1.794, -7.184], [-3.045, -1.797, -7.184], [-1.538, 0.897, -5.394], [-3.076, 3.551, -5.364], [-6.174, -1.792, -5.301], [-1.546, 6.211, -5.393], [-3.051, -1.788, -5.302], [-4.615, 0.914, -5.302], [-6.143, 3.546, -5.393], [-6.152, -3.564, -4.735], [-1.546, 4.444, -4.724], [-4.614, -0.889, -4.727], [-6.161, 1.781, -4.734], [-1.528, -0.883, -4.735], [-3.068, 1.779, -4.724], [-4.614, 4.43, -4.724], [-6.152, -3.552, -2.836], [-1.538, 4.44, -2.836], [-4.614, -0.888, -2.836], [-6.152, 1.776, -2.836], [-1.538, -0.888, -2.836], [-3.076, 1.776, -2.836], [-4.614, 4.44, -2.836], [-4.614, -2.664, -2.205], [-6.152, 0.0, -2.205], [-3.076, 0.0, -2.205], [-4.614, 2.664, -2.205], [0.0, 0.0, -2.205], [-1.538, 2.664, -2.205], [-3.076, 5.327, -2.205], [-4.614, -2.664, -0.312], [-6.152, 0.0, -0.312], [-3.076, 0.0, -0.312], [-4.614, 2.664, -0.312], [0.0, 0.0, -0.312], [-1.538, 2.664, -0.312], [-3.076, 5.327, -0.312], [-6.152, -3.552, 0.312], [-1.538, 4.44, 0.312], [-4.614, -0.888, 0.312], [-6.152, 1.776, 0.312], [-1.538, -0.888, 0.312], [-3.076, 1.776, 0.312], [-4.614, 4.44, 0.312], [-6.152, -3.552, 2.199], [-1.538, 4.44, 2.199], [-4.614, -0.888, 2.199], [-6.152, 1.776, 2.199], [-1.538, -0.888, 2.199], [-3.076, 1.776, 2.199], [-4.614, 4.44, 2.199], [-1.538, 0.888, 2.83], [-3.076, 3.552, 2.83], [-6.152, -1.776, 2.83], [-1.538, 6.215, 2.83], [-3.076, -1.776, 2.83], [-4.614, 0.888, 2.83], [-6.152, 3.552, 2.83], [-1.536, 0.895, 4.727], [-3.078, 3.563, 4.722], [-6.159, -1.782, 4.722], [-1.527, 6.214, 4.722], [-3.071, -1.779, 4.727], [-4.619, 0.888, 4.727], [-6.151, 3.553, 4.736], [-6.148, -3.551, 5.368], [-1.537, 4.441, 5.353], [-4.622, -0.9, 5.333], [-6.153, 1.78, 5.369], [-1.522, -0.888, 5.333], [-3.082, 1.791, 5.333], [-4.615, 4.438, 5.368], [-4.625, -0.908, 7.207], [-3.088, 1.799, 7.207], [-1.512, -0.885, 7.207], [-1.537, 4.442, 7.249], [-4.611, 4.428, 7.274], [-6.141, -3.541, 7.274], [-6.164, 1.782, 7.275], [-3.075, 0.002, 7.724], [-6.14, -0.002, 7.87], [-1.547, 2.658, 7.87], [-3.077, 5.342, 7.869], [-4.59, -2.662, 7.925], [-4.625, 2.645, 7.925], [-0.011, 0.022, 7.926], [-3.076, 0.001, 9.525], [-3.068, 5.36, 9.769], [-1.569, 2.659, 9.77], [-6.132, -0.021, 9.771], [-4.645, 2.585, 9.866], [-4.532, -2.649, 9.866], [-0.055, 0.067, 9.868], [-1.54, 4.442, 10.31], [-4.51, -0.783, 10.379], [-1.682, -0.847, 10.38], [-3.037, 1.634, 10.379], [-4.48, 4.348, 10.536], [-6.299, 1.707, 10.54], [-6.139, -3.385, 10.54], [-0.654, 0.361, 12.408], [-3.962, -2.269, 12.41], [-4.592, 1.908, 12.408], [-3.067, -0.0, 12.544], [-1.529, 4.438, 12.599], [-3.827, 4.082, 13.016], [-6.223, -2.698, 13.018], [-6.845, 1.281, 13.022], [-2.334, 2.193, 14.048], [-5.335, -0.461, 14.05], [-3.074, 6.258, 14.05], [-6.144, 3.553, 14.074], [-0.776, 0.438, 14.865], [-3.832, -2.202, 14.866], [-4.594, 1.766, 14.864], [-1.531, 4.441, 14.904], [-3.837, 3.997, 15.816], [-6.913, 1.334, 15.817], [-3.068, 0.002, 15.84], [-6.143, -2.663, 15.805], [-5.374, -0.444, 16.671], [-2.293, 2.221, 16.671], [-6.146, 3.557, 16.663], [-3.07, 6.217, 16.674], [-4.605, 1.778, 17.541], [-1.533, 4.445, 17.601], [-3.833, -2.217, 17.578], [-0.762, 0.441, 17.578], [-6.141, -2.664, 18.446], [-3.068, 0.004, 18.472], [-6.909, 1.337, 18.463], [-3.84, 3.995, 18.464], [-5.383, -0.456, 19.328], [-2.283, 2.224, 19.327], [-6.152, 3.566, 19.33], [-3.067, 6.217, 19.324], [-0.759, 0.445, 20.268], [-3.835, -2.213, 20.268], [-1.534, 4.44, 20.271], [-4.605, 1.777, 20.18]]}, "structure_relaxed_in_r2scan": {"lattice_angstrom": [[-1.538, 7.991, 0.0], [-6.152, -5.327, 0.0], [0.016, 2.645, 34.254]], "species": ["Al", "Al", "Al", "Al", "Ru", "Ru", "Ru", "Ru", "Al", "Al", "Al", "Al", "Ru", "Ru", "Ru", "Si", "Si", "Si", "Si", "Si", "C", "C", "C", "C", "C", "C", "C", "Si", "Si", "Si", "Si", "Si", "Si", "Si", "C", "C", "C", "C", "C", "C", "C", "Si", "Si", "Si", "Si", "Si", "Si", "Si", "C", "C", "C", "C", "C", "C", "C", "Si", "Si", "Si", "Si", "Si", "Si", "Si", "C", "C", "C", "C", "C", "C", "C", "Si", "Si", "Si", "Si", "Si", "Si", "Si", "C", "C", "C", "C", "C", "C", "C", "Si", "Si", "Si", "Si", "Si", "Si", "Si", "C", "C", "C", "C", "C", "C", "C", "Si", "Si", "Si", "Si", "Si", "Si", "Si", "C", "C", "C", "C", "C", "C", "C", "Si", "Si", "Si", "Si", "Si", "Si", "Si", "C", "C", "C", "C", "C", "C", "C", "Si", "Si", "Si", "Si", "Si", "Si", "Si", "Al", "Al", "Al", "Ru", "Si", "Ru", "Ru", "Ru", "Al", "Al", "Al", "Al", "Ru", "Ru", "Ru", "Ru", "Al", "Al", "Al", "Al", "Ru", "Ru", "Ru", "Ru", "Al", "Al", "Al", "Al", "Ru", "Ru", "Ru", "Ru", "Al", "Al", "Al", "Al", "Ru", "Ru", "Ru", "Ru"], "cartesian_positions_angstrom": [[-7.69, 2.68, -13.186], [-4.619, 5.335, -13.092], [-3.844, 1.344, -13.118], [-6.929, -1.306, -13.111], [-3.08, 3.56, -12.121], [-5.429, -3.11, -12.111], [-2.263, -0.451, -12.1], [-6.152, 0.953, -12.093], [-4.613, -0.877, -11.707], [-2.325, 5.78, -11.38], [-5.393, 3.111, -11.378], [-1.525, 1.791, -11.378], [-3.266, -2.734, -10.216], [-3.671, 1.238, -10.194], [-6.901, -1.119, -10.212], [-3.079, 3.579, -9.787], [-2.178, -0.635, -9.718], [-5.628, -3.124, -9.722], [-6.04, 1.107, -9.715], [-4.617, -0.884, -9.311], [-3.126, 1.783, -7.917], [-1.528, 4.387, -7.925], [-4.573, 4.473, -7.925], [-6.095, -3.558, -7.925], [-1.563, -0.838, -7.925], [-6.182, 1.724, -7.919], [-4.614, -0.892, -7.538], [-6.112, 3.53, -7.328], [-1.539, 0.928, -7.323], [-1.576, 6.19, -7.326], [-3.076, 3.546, -7.245], [-4.614, 0.919, -7.18], [-6.184, -1.797, -7.185], [-3.043, -1.796, -7.186], [-1.537, 0.896, -5.388], [-3.076, 3.55, -5.35], [-6.172, -1.793, -5.306], [-1.547, 6.208, -5.39], [-3.052, -1.787, -5.306], [-4.617, 0.91, -5.302], [-6.142, 3.545, -5.391], [-6.151, -3.565, -4.734], [-1.546, 4.442, -4.724], [-4.614, -0.89, -4.725], [-6.162, 1.78, -4.734], [-1.527, -0.884, -4.734], [-3.068, 1.779, -4.723], [-4.613, 4.43, -4.724], [-6.152, -3.552, -2.836], [-1.538, 4.44, -2.836], [-4.614, -0.888, -2.836], [-6.152, 1.776, -2.836], [-1.538, -0.888, -2.836], [-3.076, 1.776, -2.836], [-4.614, 4.44, -2.836], [-4.614, -2.664, -2.205], [-6.152, 0.0, -2.205], [-3.076, 0.0, -2.205], [-4.614, 2.664, -2.205], [0.0, 0.0, -2.205], [-1.538, 2.664, -2.205], [-3.076, 5.327, -2.205], [-4.614, -2.664, -0.312], [-6.152, 0.0, -0.312], [-3.076, 0.0, -0.312], [-4.614, 2.664, -0.312], [0.0, 0.0, -0.312], [-1.538, 2.664, -0.312], [-3.076, 5.327, -0.312], [-6.152, -3.552, 0.312], [-1.538, 4.44, 0.312], [-4.614, -0.888, 0.312], [-6.152, 1.776, 0.312], [-1.538, -0.888, 0.312], [-3.076, 1.776, 0.312], [-4.614, 4.44, 0.312], [-6.152, -3.552, 2.199], [-1.538, 4.44, 2.199], [-4.614, -0.888, 2.199], [-6.152, 1.776, 2.199], [-1.538, -0.888, 2.199], [-3.076, 1.776, 2.199], [-4.614, 4.44, 2.199], [-1.538, 0.888, 2.83], [-3.076, 3.552, 2.83], [-6.152, -1.776, 2.83], [-1.538, 6.215, 2.83], [-3.076, -1.776, 2.83], [-4.614, 0.888, 2.83], [-6.152, 3.552, 2.83], [-1.535, 0.893, 4.727], [-3.077, 3.562, 4.72], [-6.159, -1.781, 4.721], [-1.528, 6.214, 4.72], [-3.073, -1.778, 4.727], [-4.618, 0.889, 4.727], [-6.151, 3.553, 4.736], [-6.148, -3.549, 5.364], [-1.538, 4.441, 5.351], [-4.623, -0.898, 5.33], [-6.154, 1.78, 5.363], [-1.523, -0.889, 5.331], [-3.08, 1.791, 5.33], [-4.614, 4.438, 5.363], [-4.623, -0.904, 7.203], [-3.085, 1.798, 7.203], [-1.516, -0.886, 7.204], [-1.537, 4.443, 7.25], [-4.609, 4.43, 7.27], [-6.143, -3.539, 7.271], [-6.164, 1.781, 7.269], [-3.075, 0.004, 7.725], [-6.136, -0.003, 7.869], [-1.549, 2.66, 7.87], [-3.076, 5.345, 7.871], [-4.589, -2.659, 7.912], [-4.623, 2.645, 7.91], [-0.013, 0.022, 7.912], [-3.076, 0.007, 9.523], [-3.066, 5.363, 9.772], [-1.566, 2.667, 9.771], [-6.127, -0.017, 9.768], [-4.639, 2.595, 9.849], [-4.535, -2.647, 9.853], [-0.051, 0.066, 9.854], [-1.534, 4.451, 10.309], [-4.504, -0.786, 10.381], [-1.681, -0.839, 10.381], [-3.04, 1.642, 10.377], [-4.49, 4.356, 10.53], [-6.286, 1.721, 10.523], [-6.137, -3.396, 10.532], [-0.651, 0.356, 12.422], [-3.965, -2.259, 12.429], [-4.583, 1.915, 12.412], [-3.068, -0.0, 12.537], [-1.546, 4.432, 12.628], [-3.84, 4.083, 13.033], [-6.236, -2.705, 13.029], [-6.829, 1.258, 13.013], [-2.344, 2.19, 14.094], [-5.338, -0.48, 14.105], [-3.068, 6.254, 14.07], [-6.155, 3.544, 14.101], [-0.791, 0.431, 14.885], [-3.817, -2.209, 14.897], [-4.605, 1.749, 14.877], [-1.535, 4.443, 14.939], [-3.838, 3.97, 15.843], [-6.919, 1.336, 15.855], [-3.079, -0.001, 15.9], [-6.137, -2.672, 15.815], [-5.388, -0.454, 16.699], [-2.281, 2.211, 16.685], [-6.149, 3.556, 16.68], [-3.082, 6.2, 16.674], [-4.597, 1.774, 17.539], [-1.548, 4.444, 17.639], [-3.831, -2.214, 17.612], [-0.762, 0.416, 17.603], [-6.146, -2.675, 18.455], [-3.071, 0.003, 18.53], [-6.897, 1.324, 18.498], [-3.847, 3.992, 18.503], [-5.388, -0.481, 19.363], [-2.273, 2.226, 19.359], [-6.157, 3.566, 19.354], [-3.059, 6.21, 19.347], [-0.757, 0.429, 20.298], [-3.822, -2.219, 20.304], [-1.536, 4.44, 20.311], [-4.601, 1.765, 20.164]]}}], "notes_on_the_results": {"notes": ["the chemical potentials given are in the middle of the range that the two crystals allow; the search could add or remove atoms at those, as if from a reservoir, and the interface energy includes what that gained; had the two crystals been their only source, with pure elements left over, the same cells would give about 2.2 J/m², or less if those elements reacted in turn"]}, "run_times": ["structure search with the learned potential PET-MAD (172 atoms): 955 s on 16 vCPUs (AMD EPYC).", "r²SCAN relaxation in our DFT code (172 atoms): 155 s on 16 vCPUs (AMD EPYC).", "r²SCAN single point in our DFT code (172 atoms): 622 s on 16 vCPUs (AMD EPYC)."]}